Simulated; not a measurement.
{"formula": "Zr4O5N2", "space_group": "I4cm", "property": "Seebeck coefficient against doping and temperature", "of": {"carriers": "holes"}, "method": {"name": "Boltzmann equation at a constant relaxation time, on r²SCAN's bands with spin–orbit coupling", "program": "The DFT code and BoltzTraP2 26.3.1", "known_error": "In our only tests with gaps over 1 eV in r²SCAN, on three oxides and TiCoSb, whose gaps reach 2.2 eV, it fell short of all 14 measured coefficients, typically by a third."}, "notes": ["BoltzTraP2 interpolated the bands from 56 k-points that symmetry leaves distinct, and misses further points near the edges by about 1 meV.", "Each mass is that of one parabolic band with as many holes and the same conductivity or Seebeck coefficient.", "The values without an axis are for grains of all orientations side by side.", "While one sign of carrier conducts, the coefficient depends on how the relaxation time changes with energy, and not on its length. The second set of values has scattering in proportion to the density of states, which in doped crystals missed measurements by more, nearly always falling short, and sometimes had the wrong sign.", "The highest power factor is sought among the dopings of 10¹⁷ to 10²¹ per cm³ that give the coefficient the carriers' own sign, and leave the Fermi level within 0.5 eV of the gap.", "Doping only moves the Fermi level in the static crystal's bands, which is crude at 10²¹ per cm³. Phonon drag and polarons are left out, and whether the crystal can be so doped or so heated isn't calculated.", "The remaining notes are on the crystal's structure and ground state.", "The gap in r²SCAN is typically 20 to 30% too narrow, by our tests."], "caution": "The crystal's structure or ground state is in some doubt; see the notes after the results.", "values": {"net_doping_per_cm3": [1e+18, 1e+19, 1e+20, 1e+21], "seebeck_coefficient_microvolt_per_K": {"300 K": [668, 470, 275, 100], "600 K": [734, 536, 338, 140], "900 K": [757, 559, 360, 157]}, "seebeck_coefficient_with_scattering_by_density_of_states_microvolt_per_K": {"300 K": [613, 416, 226, 91], "600 K": [710, 512, 316, 132], "900 K": [745, 547, 349, 151]}, "seebeck_coefficient_by_axis_microvolt_per_K": {"a": {"300 K": [652, 454, 259, 89], "600 K": [729, 531, 334, 145], "900 K": [765, 567, 368, 172]}, "c": {"300 K": [676, 478, 283, 105], "600 K": [736, 538, 340, 138], "900 K": [754, 556, 357, 151]}}, "conductivity_over_relaxation_time_1e18_per_ohm_m_s": {"300 K": [0.015, 0.15, 1.4, 13], "600 K": [0.013, 0.13, 1.3, 12], "900 K": [0.011, 0.11, 1.1, 9.9]}, "conductivity_over_relaxation_time_by_axis_1e18_per_ohm_m_s": {"a": {"300 K": [0.007, 0.07, 0.68, 5.3], "600 K": [0.0055, 0.055, 0.54, 4.8], "900 K": [0.0048, 0.047, 0.47, 4.3]}, "c": {"300 K": [0.03, 0.3, 3.0, 29], "600 K": [0.027, 0.27, 2.7, 25], "900 K": [0.023, 0.23, 2.3, 21]}}, "fermi_level_below_the_valence_band_top_eV": {"300 K": [-0.14, -0.08, -0.01, 0.08], "600 K": [-0.33, -0.21, -0.09, 0.06], "900 K": [-0.54, -0.36, -0.18, 0.03]}, "conductivity_mass_in_electron_masses": {"300 K": [1.9, 1.9, 1.9, 2.2], "600 K": [2.2, 2.2, 2.2, 2.4], "900 K": [2.6, 2.6, 2.6, 2.8]}, "seebeck_mass_in_electron_masses": {"300 K": [3.9, 3.9, 3.9, 3.6], "600 K": [3.2, 3.2, 3.2, 2.8], "900 K": [2.6, 2.6, 2.5, 2.2]}, "highest_power_factor_over_relaxation_time_1e10_W_per_m_K2_s": {"300 K": 15, "600 K": 25, "900 K": 26}, "doping_at_that_power_factor_per_cm3": {"300 K": 5e+20, "600 K": 6e+20, "900 K": 7e+20}, "seebeck_coefficient_at_that_power_factor_microvolt_per_K": {"300 K": 155, "600 K": 183, "900 K": 192}, "gap_of_these_bands_eV": 2.76}, "structure": {"cell": {"a": 10.21, "c": 10.089}, "sites": [["Zr", "4a", 0, 0, 0], ["Zr", "4b", 0.5, 0, 0.0346], ["Zr", "8c", 0.229, 0.729, 0.0233], ["Zr", "16d", 0.0297, 0.2443, 0.2508], ["O", "8c", 0.122, 0.622, 0.1802], ["O", "16d", 0.1036, 0.137, 0.6262], ["O", "16d", 0.1169, 0.1495, 0.8808], ["N", "8c", 0.1105, 0.6105, 0.8914], ["N", "8c", 0.1365, 0.6365, 0.6127]], "relaxed_in": "r²SCAN", "starting_structure": "a calculated one from the Materials Project"}, "ground_state": {"method": "r²SCAN", "program": "dft", "energy_above_hull_meV_per_atom": 1, "magnetic_order": "none"}, "notes_on_the_results": {"notes": ["The bands have a gap of 2.76 eV, against a gap of 2.76 eV without spin–orbit coupling.", "Within 0.3 eV of their top, the valence bands have maxima at the zone-boundary point k = (1, 0, 0) (one valley, shared by 2 bands). Here k is in the reciprocal axes of the conventional cell. Valleys with a barrier of under 15 meV between them count as one.", "The remaining notes are on the crystal's structure and ground state.", "Learned potentials relaxed some other structures of this formula and put them higher, and DFT didn't calculate them, so one may still be lower."]}, "run_times": {"this_property": ["r²SCAN+SOC single point with band energies, 3 runs (44 atoms, 3×3×3 k-mesh): from 55 s (bands at 3 k-points) to 1.9 min (bands at 13 k-points) on 16 vCPUs, summing to 4.6 min.", "BoltzTraP2, band interpolation and Boltzmann transport (44 atoms, 52 bands, 56 irreducible k-points): 12 s on 4 vCPUs (AMD EPYC).", "BoltzTraP2, band interpolation and search for valleys (44 atoms, 52 bands, 56 irreducible k-points): 3 s on 4 vCPUs (AMD EPYC).", "Together these used 74 vCPU-minutes."]}}